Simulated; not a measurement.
{"formula": "K2TlLaF8", "space_group": "P2/m", "property": "spin–orbit splittings at the band edges", "method": {"name": "r²SCAN with spin–orbit coupling", "program": "dft", "known_error": "In our tests on 11 semiconductors with no atom heavier than tellurium, r²SCAN's split-off energies were typically 5% under the measured ones (in Carrier and Wei, arXiv:cond-mat/0403409), while its gaps are usually too narrow, and its spin splittings have had only one test against measurement (Sakano et al., arXiv:1205.3005)."}, "notes": ["The bands, and so the gap, were made self-consistent with spin–orbit coupling, with no atom moved.", "The crystal has an inversion, which with time reversal keeps every level twofold, so no band's spins are split.", "Coordinates of k are in the reciprocal axes of the conventional cell.", "The remaining notes are on the crystal's structure and ground state.", "The gap of a halide in r²SCAN is typically 25 to 35% too narrow, by our tests."], "structure": {"cell": {"a": 3.96, "b": 7.904, "c": 6.179, "beta": 90.94}, "sites": [["K", "2i", 0, 0.2382, 0], ["Tl", "1g", 0.5, 0, 0.5], ["La", "1h", 0.5, 0.5, 0.5], ["F", "2m", 0.0157, 0, 0.2977], ["F", "2n", 0.0019, 0.5, 0.7225], ["F", "4o", 0.4906, 0.237, 0.7098]], "relaxed_in": "r²SCAN", "starting_structure": "a calculated one from the Alexandria database"}, "values": {"r²SCAN_gap_without_the_coupling_eV": 3.6, "r²SCAN_gap_with_the_coupling_eV": 3.62, "valence_top_at": "zone-boundary point k = (0.5, 0, 0)", "conduction_bottom_at": "Γ", "valence_spin_splitting_meV": 0, "valence_spin_splitting_coefficient_α_eV_Å": 0, "conduction_spin_splitting_meV": 0, "conduction_spin_splitting_coefficient_α_eV_Å": 0}, "ground_state": {"method": "r²SCAN", "program": "dft", "energy_above_hull_meV_per_atom": 47, "magnetic_order": "none"}, "notes_on_the_results": {"notes": ["Without the coupling, neither edge is a threefold level that lies clear of the other bands, so no split-off energy is given."]}, "run_times": {"this_property": ["r²SCAN+SOC single point with band energies (12 atoms, 48 k-points, with a search for the band edges over many further k-points): 15 s on 16 vCPUs (Intel Xeon)."]}}